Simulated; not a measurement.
{"series": "cyclo[C(CHC)CH(O)CHCHCHCH]*, on the clean faces of conductors", "what_changes": "the face", "about": "These values are gathered from the members' own records, and the series may have further members that aren't given here. A pair of members is compared in the methods that have both. The methods disagree on it if two put it in opposite orders, each by more than any stated margin, and it's otherwise too close to tell if one is within that margin. Signs are counted likewise. A percentage is null where the mean size is within the margin. Agreement between methods doesn't show that they're right.", "quantities": [{"quantity": "the energy of 8 CH4(g) + H2O(g) → cyclo[C(CHC)CH(O)CHCHCHCH]* + 14 H2(g), in eV", "methods_and_checks": ["Plane-wave PAW DFT. rev-vdW-DF2 made the structures and vibrations, from starts that learned potentials proposed, and r²SCAN+rVV10, optB88-vdW and RPBE are single points on those structures. optB88-vdW is close kin to rev-vdW-DF2, so their agreement shows little, and RPBE has no dispersion, so it binds large fragments too weakly. A star marks what is adsorbed. Each fragment is alone in its cell on a clean face, where a film that grows is crowded and rough. Energies are electronic, with no zero-point energy unless they say so. Against 9 binding energies of H, O and small molecules on Ru, Rh and Ir, derived from measurements, the mean absolute error was 0.33 eV (29% of the mean size) in rev-vdW-DF2, 0.49 (43%) in r²SCAN+rVV10, 0.33 (29%) in optB88-vdW and 0.29 (25%) in RPBE. In rev-vdW-DF2, all of them were too strong. RPBE's error is mostly that of NH₃ and two alkanes, which it binds too weakly or not at all. In rev-vdW-DF2, 7 differences between them of over 0.2 eV (0.61 on average) were 25% off, and 100% had the right sign. So rev-vdW-DF2 missed our pass mark (0.2 eV and 25%, with differences under 50% off and 85% right in sign). Trends between faces are barely tested. No measured case had a halogen, a precursor or a large ligand, or was on Mo or a compound."], "members": [{"member": "Ru(10-11)", "rev-vdW-DF2": 6.19, "r²SCAN+rVV10": 6.99, "optB88-vdW": 6.41, "RPBE": 9.79}, {"member": "Ru(10-15)", "rev-vdW-DF2": 6.16, "r²SCAN+rVV10": 7.03, "optB88-vdW": 6.37, "RPBE": 9.63}], "agreement": {"margin": 0.05, "all methods but RPBE": {"on_each_member's_sign": {"agree": 2, "disagree": 0}, "on_each_pair's_order": {"agree": 0, "disagree": 0, "too_close_to_tell": 1}}, "all methods": {"on_each_member's_sign": {"agree": 2, "disagree": 0}, "on_each_pair's_order": {"agree": 0, "disagree": 0, "too_close_to_tell": 1}}, "r²SCAN+rVV10 against rev-vdW-DF2": {"on_each_member's_sign": {"agree": 2, "disagree": 0}, "on_each_pair's_order": {"agree": 0, "disagree": 0, "too_close_to_tell": 1}, "mean_difference": 0.835, "mean_absolute_difference_as_percent_of_the_mean_size": 13.5, "mean_absolute_difference_in_changes_between_members_as_percent_of_their_mean_size": null}, "optB88-vdW against rev-vdW-DF2": {"on_each_member's_sign": {"agree": 2, "disagree": 0}, "on_each_pair's_order": {"agree": 0, "disagree": 0, "too_close_to_tell": 1}, "mean_difference": 0.215, "mean_absolute_difference_as_percent_of_the_mean_size": 3.5, "mean_absolute_difference_in_changes_between_members_as_percent_of_their_mean_size": null}, "RPBE against rev-vdW-DF2": {"on_each_member's_sign": {"agree": 2, "disagree": 0}, "on_each_pair's_order": {"agree": 0, "disagree": 0, "too_close_to_tell": 1}, "mean_difference": 3.53, "mean_absolute_difference_as_percent_of_the_mean_size": 57.2, "mean_absolute_difference_in_changes_between_members_as_percent_of_their_mean_size": null}}}]}